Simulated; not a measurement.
{"material": "amorphous SiO₂/largely crystalline HfO₂ with an oxide layer of 50% B and 50% Lu", "family": "dipole layers between amorphous silica and largely crystalline hafnia", "design": {"dopant": "B", "codopant": "Lu", "share": 50}, "added_cations_1e14_per_cm2": {"B": 3.63, "Lu": 3.63}, "method": "Learned potentials made this structure. NEP89 quenched the two films, and PET-MAD relaxed them, and then, with every mass set to 25 u, melted the middle of the stack at 5000 K, held it at 3200 K for 4.5 ps, cooled it to 1400 K in 9 ps and then to 100 K, and relaxed it. r²SCAN at 500 eV (PAW, Γ point, dipole correction) then relaxed it for up to 12 steps, towards 0.12 eV/Å. Atoms tagged 0 stayed where the potentials put them, and those tagged 2 moved as one body. The undoped stacks' and crystalline oxides' values were calculated beforehand in the DFT code, with the same PAW files. A threshold shift is the vacuum step of a blank, which is the same stack with a layer of HfO₂, less this stack's.", "check_against_measurements": "This method missed its check: for six elements, differences between mean shifts were 0.32 V off, where 0.25 was allowed and predicting no change gives 0.44. That supports a large change's direction, and not its size. The other quantities are unchecked. No measured shift was compared for B. No measured shift was compared for Lu.", "limits": "There is no silicon channel, gate metal or fixed charge, and the layer was put at the interface by hand. The potentials have no explicit long-range electrostatics. PET-MAD's energies favour large dipoles more than r²SCAN's do, so it probably exaggerates differences between layers. The slab's free faces can set its gap. The melt's height is fixed by an assumed volume for each oxide, which the added thickness mostly repeats.", "note": "This is one small glass. Its step scatters from glass to glass by 0.6 to 1.2 V, depending on the layer, so only the mean of many is a prediction. A state's shares are as the DFT code divides it among the atoms, and another division would give other shares.", "zero_of_the_shifts": "The blank only adds HfO₂ to HfO₂, which should shift nothing, yet its vacuum step lies 0.26 ± 0.05 V from that of the stack with no layer, for an unknown cause. So the zero of these shifts is unsure by about that much, and those from the blank were mostly more negative than the measured ones. This layer's mean shift is negative from the blank and positive from the stack with no layer, so the calculation doesn't show which way it moves a threshold.", "threshold_shift_of_all_cells_V": {"mean": -0.141, "standard_error": 0.079, "cells": 125, "mean_from_the_stack_with_no_layer": 0.133}, "r2SCAN": {"vacuum_step_hafnia_less_silica_eV": 0.457, "slab_gap_eV": 3.618, "highest_filled_state_shares": {"O": 0.96, "Si": 0.0, "Hf": 0.04, "Lu": 0.0, "B": 0.0}, "lowest_empty_state_shares": {"O": 0.69, "Si": 0.27, "Hf": 0.02, "Lu": 0.02, "B": 0.0}, "threshold_shift_V": -1.484, "largest_force_left_eV_per_angstrom": 0.333, "dopants": {"B": {"effective_coordination_number": 3.21, "oxygen_bond_angstrom": 1.4, "share_of_its_oxygens_on_Si": 0.31, "share_of_its_oxygens_on_Hf": 0.69}, "Lu": {"effective_coordination_number": 5.76, "oxygen_bond_angstrom": 2.234, "share_of_its_oxygens_on_Si": 0.15, "share_of_its_oxygens_on_Hf": 0.8}}, "Si_O_Si_bridges": 43, "oxygens_on_one_Si": 10, "O_O_bonds": 0}, "structure_from_the_learned_potentials": {"cell_angstrom": [10.5, 10.5, 29.0], "elements": "O Si O Si O O O O O O Si O Si O O O O Si O Si O O O Si O O Si O O O O Si Si Si O O Si O Si O O O O O O O Si Si Si O Si O Si Si O Si O O O O Si O Si Si O O O O O O Si O O Hf O O O O O O O Hf O O Hf O O Hf Hf Hf Hf O O O O O Hf O O O O O Hf O Hf Hf Hf O Hf O Hf Hf O O O Hf O Hf Hf O O O O Hf O O O O O O Hf O O Hf O O Hf O O Hf Hf O O O O Lu Lu O B O B O O O O O O Lu O O B O B Lu", "tags": "10001100010110110101101110011001111100011100111000100111100001000000010011211212221112221112221121211221212112211211211221221222211222112112221111111111111111111111", "positions_angstrom": [[1.367, 3.127, 10.377], [8.499, 0.38, 6.511], [6.005, 5.307, 8.103], [9.253, 5.872, 7.046], [8.763, 3.488, 11.905], [7.086, 3.469, 9.782], [2.183, 1.842, 8.292], [8.112, 10.235, 7.954], [0.698, 2.908, 6.371], [5.95, 9.05, 9.449], [9.8, 2.844, 7.218], [0.023, 5.154, 9.705], [1.008, 1.912, 9.376], [5.594, 0.103, 7.485], [2.55, 5.673, 10.451], [9.276, 10.062, 11.141], [1.512, 9.627, 7.96], [5.593, 8.582, 10.972], [10.091, 1.973, 8.555], [9.498, 6.413, 9.858], [4.767, 4.409, 10.176], [7.318, 10.379, 5.499], [7.037, 0.692, 10.056], [5.062, 5.43, 11.424], [7.824, 1.188, 12.552], [7.854, 5.862, 6.214], [1.434, 7.113, 6.197], [9.785, 6.778, 18.376], [2.609, 8.43, 9.929], [1.994, 0.681, 5.931], [9.397, 4.352, 7.584], [0.308, 8.081, 18.317], [0.254, 0.093, 11.577], [1.261, 4.707, 10.61], [0.946, 8.434, 16.868], [6.826, 9.24, 11.875], [5.011, 2.874, 6.296], [5.503, 6.865, 5.996], [4.252, 7.87, 6.004], [10.133, 7.305, 11.025], [9.403, 5.591, 13.815], [1.014, 0.596, 10.263], [9.069, 6.907, 8.309], [4.816, 9.271, 5.288], [2.277, 7.264, 12.31], [5.508, 6.949, 11.035], [7.696, 4.297, 11.006], [2.5, 8.381, 8.352], [2.096, 2.129, 6.687], [8.59, 2.023, 6.488], [2.639, 8.653, 11.516], [5.71, 4.23, 5.715], [5.738, 3.947, 8.979], [9.077, 2.179, 12.906], [8.153, 5.742, 10.506], [7.738, 0.04, 11.395], [1.283, 5.086, 12.247], [1.685, 7.072, 7.816], [0.053, 6.23, 6.078], [9.991, 10.393, 6.205], [1.025, 9.971, 6.43], [3.841, 5.42, 12.464], [6.66, 10.376, 8.666], [6.28, 5.552, 6.502], [3.852, 8.416, 7.47], [5.303, 1.534, 5.414], [3.381, 3.003, 6.262], [5.571, 2.79, 7.841], [1.128, 8.597, 5.602], [10.451, 1.365, 12.571], [5.718, 0.02, 5.861], [2.946, 6.941, 5.511], [1.378, 2.472, 16.092], [5.617, 0.014, 16.185], [6.424, 9.25, 21.892], [6.699, 6.653, 14.698], [4.0, 7.325, 18.148], [6.422, 4.003, 21.894], [8.005, 0.309, 20.015], [8.174, 3.677, 23.705], [8.174, 8.928, 23.706], [4.672, 5.117, 22.187], [1.626, 7.847, 19.22], [1.168, 0.159, 20.071], [9.878, 0.808, 19.497], [9.923, 9.251, 21.889], [1.18, 1.234, 23.652], [8.172, 10.366, 22.179], [9.986, 4.753, 19.049], [3.006, 0.941, 19.477], [3.139, 3.343, 17.118], [9.926, 1.276, 21.698], [4.674, 1.234, 23.652], [2.92, 4.004, 21.894], [9.401, 8.435, 13.53], [4.293, 2.357, 18.792], [4.674, 10.365, 22.18], [6.317, 8.722, 17.073], [1.171, 3.675, 23.712], [6.909, 6.332, 18.019], [6.868, 3.227, 18.75], [6.423, 6.527, 21.703], [2.922, 7.781, 23.284], [8.305, 5.17, 20.076], [2.922, 2.528, 23.279], [7.781, 8.4, 14.594], [9.923, 2.53, 23.28], [6.867, 0.872, 17.635], [8.006, 8.083, 17.95], [1.169, 8.928, 23.706], [1.173, 5.115, 22.187], [6.459, 5.015, 19.407], [9.463, 2.77, 19.189], [2.926, 1.281, 21.692], [8.756, 8.069, 16.226], [2.853, 6.226, 19.493], [4.669, 3.675, 23.708], [0.108, 6.979, 13.026], [2.909, 8.601, 17.011], [9.926, 4.0, 21.893], [8.166, 1.238, 23.65], [1.697, 2.181, 18.324], [1.179, 6.487, 23.656], [1.172, 10.367, 22.179], [2.566, 4.924, 18.022], [2.928, 6.531, 21.7], [2.922, 9.255, 21.897], [9.923, 6.526, 21.702], [8.175, 6.486, 23.658], [10.205, 1.199, 17.363], [6.223, 1.379, 19.476], [6.421, 1.277, 21.694], [4.674, 8.924, 23.706], [6.424, 7.778, 23.284], [6.913, 10.165, 14.794], [1.136, 5.141, 20.066], [9.923, 7.783, 23.281], [4.998, 4.416, 16.704], [4.609, 5.252, 20.061], [6.421, 2.529, 23.277], [8.175, 5.116, 22.185], [4.673, 6.484, 23.662], [4.124, 9.38, 15.632], [4.783, 0.09, 20.064], [2.52, 4.565, 15.391], [7.549, 4.773, 14.112], [8.392, 2.562, 17.159], [4.2, 9.122, 11.699], [5.612, 3.305, 16.144], [3.335, 6.841, 15.633], [0.882, 1.894, 17.224], [9.749, 4.287, 17.008], [1.196, 6.324, 14.701], [6.91, 3.423, 15.7], [1.39, 9.541, 12.14], [6.454, 4.705, 12.108], [3.179, 10.321, 17.894], [0.331, 4.275, 15.14], [4.861, 2.151, 16.052], [9.655, 9.222, 18.709], [2.421, 5.937, 15.228], [9.157, 2.88, 14.353], [2.596, 5.877, 11.898], [5.307, 6.679, 16.488]]}, "structure_after_r2SCAN": {"cell_angstrom": [10.5, 10.5, 29.0], "elements": "O Si O Si O O O O O O Si O Si O O O O Si O Si O O O Si O O Si O O O O Si Si Si O O Si O Si O O O O O O O Si Si Si O Si O Si Si O Si O O O O Si O Si Si O O O O O O Si O O Hf O O O O O O O Hf O O Hf O O Hf Hf Hf Hf O O O O O Hf O O O O O Hf O Hf Hf Hf O Hf O Hf Hf O O O Hf O Hf Hf O O O O Hf O O O O O O Hf O O Hf O O Hf O O Hf Hf O O O O Lu Lu O B O B O O O O O O Lu O O B O B Lu", "tags": "10001100010110110101101110011001111100011100111000100111100001000000010011211212221112221112221121211221212112211211211221221222211222112112221111111111111111111111", "positions_angstrom": [[1.356, 3.171, 10.357], [8.499, 0.38, 6.511], [6.005, 5.307, 8.103], [9.253, 5.872, 7.046], [8.835, 3.48, 11.761], [7.086, 3.519, 9.788], [2.183, 1.842, 8.292], [8.112, 10.235, 7.954], [0.698, 2.908, 6.371], [5.974, 9.058, 9.452], [9.8, 2.844, 7.218], [0.011, 5.204, 9.755], [1.012, 1.936, 9.384], [5.594, 0.103, 7.485], [2.526, 5.702, 10.468], [9.241, 10.204, 10.948], [1.512, 9.627, 7.96], [5.578, 8.623, 10.973], [10.091, 1.973, 8.555], [9.492, 6.463, 9.851], [4.752, 4.432, 10.157], [7.318, 10.379, 5.499], [6.956, 0.771, 10.005], [5.048, 5.468, 11.393], [7.808, 1.238, 12.501], [7.854, 5.862, 6.214], [1.434, 7.113, 6.197], [9.702, 7.29, 17.886], [2.632, 8.446, 9.92], [1.994, 0.681, 5.931], [9.397, 4.352, 7.584], [0.145, 8.632, 17.839], [0.201, 0.133, 11.552], [1.243, 4.738, 10.658], [0.758, 9.173, 16.43], [6.819, 9.34, 11.856], [5.011, 2.874, 6.296], [5.503, 6.865, 5.996], [4.252, 7.87, 6.004], [10.113, 7.489, 10.893], [9.247, 5.894, 13.432], [1.056, 0.638, 10.292], [9.069, 6.907, 8.309], [4.816, 9.271, 5.288], [2.26, 7.303, 12.293], [5.498, 6.996, 11.016], [7.718, 4.35, 11.008], [2.5, 8.381, 8.352], [2.096, 2.129, 6.687], [8.59, 2.023, 6.488], [2.628, 8.679, 11.505], [5.71, 4.23, 5.715], [5.738, 3.947, 8.979], [9.045, 2.255, 12.87], [8.152, 5.803, 10.505], [7.724, 0.149, 11.308], [1.289, 5.097, 12.289], [1.685, 7.072, 7.816], [0.053, 6.23, 6.078], [9.991, 10.393, 6.205], [1.025, 9.971, 6.43], [3.848, 5.473, 12.451], [6.66, 10.376, 8.666], [6.28, 5.552, 6.502], [3.852, 8.416, 7.47], [5.303, 1.534, 5.414], [3.381, 3.003, 6.262], [5.571, 2.79, 7.841], [1.128, 8.597, 5.602], [10.402, 1.38, 12.563], [5.718, 0.02, 5.861], [2.946, 6.941, 5.511], [1.327, 2.841, 15.666], [5.323, 0.467, 16.146], [6.338, 9.816, 21.492], [6.497, 7.299, 14.373], [3.913, 7.88, 17.916], [6.335, 4.57, 21.493], [7.928, 0.863, 19.635], [8.088, 4.244, 23.304], [8.088, 9.495, 23.305], [4.586, 5.684, 21.787], [1.554, 8.379, 18.621], [1.12, 0.662, 19.651], [9.81, 1.338, 19.126], [9.836, 9.818, 21.489], [1.094, 1.801, 23.252], [8.086, 10.933, 21.779], [9.881, 5.285, 18.605], [2.965, 1.449, 19.085], [3.045, 3.827, 16.749], [9.84, 1.843, 21.298], [4.588, 1.801, 23.251], [2.834, 4.571, 21.494], [9.322, 8.88, 13.31], [4.193, 2.922, 18.497], [4.588, 10.932, 21.78], [6.107, 9.379, 17.21], [1.085, 4.242, 23.312], [6.789, 6.84, 17.576], [6.797, 3.767, 18.36], [6.337, 7.094, 21.302], [2.836, 8.348, 22.884], [8.218, 5.731, 19.65], [2.836, 3.095, 22.879], [7.563, 9.027, 14.233], [9.837, 3.097, 22.88], [6.778, 1.436, 17.285], [7.828, 8.625, 17.72], [1.082, 9.495, 23.306], [1.087, 5.682, 21.786], [6.366, 5.543, 18.991], [9.405, 3.286, 18.752], [2.839, 1.848, 21.292], [8.409, 8.705, 15.925], [2.766, 6.711, 19.13], [4.582, 4.242, 23.308], [-0.019, 7.376, 12.92], [2.724, 9.084, 16.792], [9.84, 4.567, 21.493], [8.08, 1.805, 23.249], [1.636, 2.607, 17.901], [1.093, 7.054, 23.256], [1.086, 10.934, 21.778], [2.472, 5.39, 17.686], [2.841, 7.098, 21.299], [2.835, 9.822, 21.497], [9.836, 7.093, 21.302], [8.089, 7.053, 23.257], [10.141, 1.625, 16.976], [6.17, 1.957, 19.135], [6.335, 1.844, 21.293], [4.588, 9.491, 23.305], [6.338, 8.345, 22.884], [6.594, 10.653, 14.672], [0.99, 5.714, 19.666], [9.837, 8.35, 22.881], [4.892, 4.972, 16.302], [4.52, 5.77, 19.672], [6.335, 3.096, 22.877], [8.089, 5.683, 21.784], [4.587, 7.051, 23.261], [4.228, 9.415, 15.452], [4.718, 0.622, 19.664], [2.386, 5.016, 15.075], [7.353, 5.429, 14.069], [8.33, 2.976, 16.704], [4.187, 9.172, 11.685], [5.477, 3.816, 15.827], [3.002, 7.303, 15.553], [0.819, 2.293, 16.807], [9.628, 4.76, 16.546], [0.912, 6.729, 14.608], [6.778, 3.859, 15.374], [1.318, 9.524, 12.104], [6.459, 4.79, 12.082], [3.356, 10.938, 17.326], [0.248, 4.557, 14.715], [4.699, 2.672, 15.782], [9.527, 9.721, 18.389], [2.17, 6.371, 15.092], [9.112, 2.981, 14.288], [2.573, 5.908, 11.922], [5.108, 7.394, 16.184]]}, "run_times": ["melt and quench of 2 cells with the learned potential PET-MAD, 64 runs (164 atoms): 3,859 to 5,714 s each on 4 vCPUs (AMD EPYC, Intel Xeon).", "r²SCAN relaxation, 127 runs (164 atoms): 118 to 786 s each on 16 vCPUs (AMD EPYC, Intel Xeon).", "HSE06 single point, 4 runs (164 atoms): 453 to 815 s each on 16 vCPUs (AMD EPYC, Intel Xeon)."]}